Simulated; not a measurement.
{"formula": "Mn3Al4Si2", "space_group": "C2", "property": "magnetic moments under pressure", "method": {"name": "r²SCAN, from cells of slightly less and more volume with the shape and atoms relaxed, at 0 K", "program": "dft", "known_error": "In our tests of r²SCAN on three strongly magnetic metals, the net moment's fall with pressure was within 12% of the measured one in two of them, but three times too small in YFe₂, and in 29 crystals whose d ln m/d ln V was 1 or more, another meta-GGA found no magnetic order in half, and typically differed by a factor of two in the rest."}, "notes": ["r²SCAN can give V, Cr or Mn moments that are too large, or that the real metal lacks, and may then make it far too soft. In one test, on ten metals in which a third or more of the atoms were of those elements and had at least 1 μB, three bulk moduli were 24 to 43% below the measured ones, and the rest within 18%.", "The remaining notes are on the crystal's structure and ground state.", "r²SCAN can give a metal moments that are too large, or that the real one lacks, and can choose the wrong order."], "values": {"log_moment_slope_with_log_volume": 3.92, "hydrostatic_bulk_modulus_GPa": 89.0}, "structure": {"cell": {"a": 4.604, "b": 7.889, "c": 13.029, "beta": 99.93}, "sites": [["Mn", "2a", 0, 0, 0], ["Mn", "2b", 0, 0.2445, 0.5], ["Mn", "4c", 0.1674, 0.747, 0.8336], ["Mn", "4c", 0.1726, 0.4952, 0.3394], ["Al", "2a", 0, 0.3313, 0], ["Al", "2a", 0, 0.6661, 0], ["Al", "4c", 0.1655, 0.4146, 0.83], ["Al", "4c", 0.1647, 0.1646, 0.3322], ["Al", "4c", 0.1645, 0.8226, 0.3365], ["Si", "2b", 0, 0.5731, 0.5], ["Si", "2b", 0, 0.9214, 0.5], ["Si", "4c", 0.1712, 0.07, 0.8315]], "relaxed_in": "r²SCAN", "starting_structure": "a calculated one from the Materials Project"}, "ground_state": {"method": "r²SCAN", "program": "dft", "energy_above_hull_meV_per_atom": 95, "magnetic_order": "ferrimagnetic"}, "notes_on_the_results": {"notes": ["With 2% less and more volume (steps of 0.02 in ln V), and the shape and atoms relaxed, in the same magnetic order, the pressure changes by +1.99 and −1.57 GPa, which is a bulk modulus of 89.0 GPa. Each 1% of volume changes a by 0.31%, b by 0.40% and c by 0.28%, and the angles too.", "The integral of the spin density's size, which is 0.83 μB per atom, changes by −7.48% when squeezed and by +8.18% when stretched, so d ln m/d ln V is 3.92. The net moment changes by +0.073 and −0.167 μB per formula unit."]}, "run_times": {"this_property": ["r²SCAN relaxation in a fixed cell, 7 runs (18 atoms, 384 k-points, spin-polarised): from 87 s (2 steps) to 2.8 min (5 steps) on 16 vCPUs (AMD EPYC), summing to 15 min."]}}